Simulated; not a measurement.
{"formula": "Rh5Te8", "space_group": "P-3m1", "property": "Bader charges", "method": {"name": "r²SCAN, with Bader's analysis of the density", "program": "our DFT code", "known_error": "In our tests on over 100 crystals, our DFT code's and VASP's mean charges of an element differed by 0.01 e in the median, and by about 0.3 e at most, in perchlorates, where our DFT code's match a calculation with all the electrons."}, "notes": ["Sites are numbered by element in the order of the structure's list, and are given only where an element's atoms differ by 0.05 e or more.", "A Bader charge is not an oxidation state: in a salt it's usually smaller, and in an alloy it also counts how the atoms share the space.", "Our own script averages the atoms' charges, and gives any maximum of the density on a bond between two like atoms of a non-metal or metalloid to those atoms.", "Electrons between the atoms, as in an electride, count as an atom's unless the density has a maximum there.", "The values leave out spin–orbit coupling."], "values": {"mean_charges_e": {"Rh": -0.17, "Te": 0.11}, "charges_of_unlike_sites_e": {"Rh1": -0.2, "Rh2": -0.12, "Rh3": -0.18, "Te1": 0.03, "Te2": 0.13}, "mean_basin_volumes_Å3": {"Rh": 17.5, "Te": 27.4}}, "structure": {"cell": {"a": 7.951, "c": 5.6}, "sites": [["Rh", "1a", 0, 0, 0], ["Rh", "1b", 0, 0, 0.5], ["Rh", "3e", 0.5, 0, 0], ["Te", "2d", "1/3", "2/3", 0.2441], ["Te", "6i", 0.169, 0.831, 0.7569]], "relaxed_in": "r²SCAN", "starting_structure": "a calculated one, made by putting other elements into a structure from the Materials Project or the Crystallography Open Database and relaxing it with the learned potential PET-OMat"}, "ground_state": {"method": "r²SCAN", "program": "our DFT code", "energy_above_hull_meV_per_atom": 22, "magnetic_order": "none"}, "run_times": {"this_property": ["Our DFT code, r²SCAN single point with Bader charges (13 atoms, 432 k-points): 16 s on 16 vCPUs (AMD EPYC)."]}}